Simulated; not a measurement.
{"step": "SiCl2I* → SiCl2* + I*", "face": "tetragonal MoSi₂(110)", "about": "Part of a network of reactions for the thermal atomic layer deposition of MoSi2 on itself. The slab was cut from the crystal at rev-vdW-DF2's lattice (a = 3.215, c = 7.867 Å), and is 6.8 Å thick, with its lowest 50% of atoms held and Mo and Si outermost. In rev-vdW-DF2 its surface energy is 8% above that of the lowest face that was tried, (112), at chemical potentials midway between those of the film's equilibria with its two neighbouring solids. In rev-vdW-DF2's tests of this slab with Cl, CO and an adatom, a finer k-mesh than the energies' moved an energy of adsorption by up to 0.005 eV (0.2%), a wider cell (where the site was the same) by 0.007 eV (0.3%), and more held layers by 0.04 eV (2.1%), where the percentages are of those energies' mean size. The film is taken to be this form of the crystal, though it may grow in another, or be amorphous.", "method": "Plane-wave PAW DFT in our DFT code. rev-vdW-DF2 made the structures and vibrations, from starts that learned potentials proposed, and r²SCAN+rVV10, optB88-vdW and RPBE are single points on those structures. optB88-vdW is close kin to rev-vdW-DF2, so their agreement shows little, and RPBE has no dispersion, so it binds large fragments too weakly. A star marks what is adsorbed. Each fragment is alone in its cell on a clean face, where a film that grows is crowded and rough. Energies are electronic, with no zero-point energy unless they say so. The slab is Mo28Si56, with its lowest 42 atoms held, in a cell of 1.25 nm² by 25 Å, with a dipole correction. Its k-mesh is 2×2 shifted for structures and 3×3 for energies, which are extrapolated from a Gaussian smearing of 0.2 eV. Each energy had a search for lower electronic states. rev-vdW-DF2's also tested for a magnet, and the other methods have spin only where it found one. Wavenumbers are with the slab held still, so by the reduced mass the stretch of a bond to one of its atoms is too low, by up to about half where that atom is much the lighter. Reactants and products are each at their lowest found, and apart, from runs that aren't among those timed here. Atoms count as bonded within 1.22 times the sum of their covalent radii plus 0.1 Å, and hollows of different stacking aren't told apart.", "search": "The learned potential PET-MAD began 18 scans and 40 guesses with the bonds half made, and refined the lowest, which it also tried at 24 other places. Another learned potential climbed from 32 copies of the lowest tops. DFT tried 3 of the lowest paths, and a lower one may exist. Moves between sites and conformers are taken to be faster than the step. One calculator jumped between all these structures, which is the likely cause of any warning on its trajectory's energy.", "known_errors": ["Against 15 barriers of small molecules on Ru, Rh, Ir and NiAl, derived from measurements (three are those of functionals that match molecular beams, one of them RPBE), the mean absolute error was 0.41 eV (46% of the mean size) in rev-vdW-DF2, 0.50 (55%) in r²SCAN+rVV10, 0.35 (39%) in optB88-vdW and 0.16 (18%) in RPBE. On average rev-vdW-DF2 put the 7 from the gas 0.56 eV (77%) too low, the 5 splittings on the surface 0.29 eV (31%) too low and the 3 recombinations 0.28 eV (22%) too high. In rev-vdW-DF2, 29 differences between them of over 0.2 eV (0.87 on average) were 58% off, and 86% had the right sign. So rev-vdW-DF2 missed our pass mark (0.2 eV and 25%, with differences under 50% off and 85% right in sign). RPBE met it. Trends between faces are barely tested. No measured case had a halogen, a precursor or a large ligand, or was on Mo or a silicide.", "A random 162 steps were searched again on PET-MAD alone, about three times as hard and from another seed. In rev-vdW-DF2 its top was over 0.1 eV lower (about 14% of a typical barrier) in 24, and that much higher in 11. Only 10 of the lower ones were converged saddles that lead to the products, and those were at most 0.5 eV lower.", "As a test of the program alone, VASP made r²SCAN+rVV10 single points on the same structures for 1099 steps of smaller fragments without spin. Its barriers differed from our DFT code's by a mean 0.004 eV (0.6% of their mean size), and by at most 0.03."], "outcome": "The top is a saddle that was converged on DFT's forces, with a negative curvature along its mode. DFT relaxations from its two sides gave the structures before and after it. Those could stop at 0.05 eV/Å, so either may be a shelf and no true minimum.", "top_above_the_reactants_eV": {"rev-vdW-DF2": 0.08, "r²SCAN+rVV10": 0.01, "optB88-vdW": 0.02, "RPBE": -0.1, "range": "0.18 eV, of values near zero (0.07 eV without RPBE)"}, "reaction_energy_eV": {"rev-vdW-DF2": -0.01, "r²SCAN+rVV10": -0.21, "optB88-vdW": -0.03, "RPBE": -0.16, "range": "0.20 eV, 195% of their mean size (0.20 eV without RPBE)", "signs": "too near zero to tell"}, "rates": {"about": "By transition-state theory, at kT/h over the highest in free energy of the top and the two sides, with no tunnelling, diffusion or count of equivalent paths. Where two fragments meet, a constant is per site, and is to be multiplied by both coverages. The adsorbate's atoms vibrate harmonically on a rigid slab, with imaginary modes and those under 50 cm⁻¹ raised to that, which understates the entropy of what is loosely bound.", "°C": [200, 300, 400], "forward": {"rev-vdW-DF2_zero_point_change_to_the_top_eV": 0.0, "rev-vdW-DF2_prefactor_over_the_top_at_300_°C_per_s": "4.8e+12", "log10_rate_constant_per_s": {"rev-vdW-DF2": [11.8, 11.9, 12.1], "r²SCAN+rVV10": [12.6, 12.6, 12.6], "optB88-vdW": [12.5, 12.5, 12.5], "RPBE": [13.0, 13.1, 13.1], "range": [1.2, 1.2, 1.0], "range_without_RPBE": [0.8, 0.7, 0.5]}}, "backward": {"rev-vdW-DF2_zero_point_change_to_the_top_eV": -0.01, "rev-vdW-DF2_prefactor_over_the_top_at_300_°C_per_s": "3.4e+12", "log10_rate_constant_per_s": {"rev-vdW-DF2": [11.6, 11.8, 11.9], "r²SCAN+rVV10": [10.3, 10.7, 11.0], "optB88-vdW": [12.0, 12.1, 12.2], "RPBE": [11.2, 11.6, 11.9], "range": [1.7, 1.4, 1.2], "range_without_RPBE": [1.7, 1.4, 1.2]}}}, "in_rev-vdW-DF2": {"apart": {"SiCl2I*": "Cl to 1 Mo; Si to 1 Mo and 1 Si; I to 1 Mo", "SiCl2*": "Cl to 1 Mo; Si to 2 Mo and 2 Si", "I*": "I to 1 Mo"}, "along_the_path": {"before": {"eV_against_the_top_on_the_structures_mesh": -0.03, "parting_Si2–I4_Å": 2.94, "bonded": "Si to 1 Mo; I to 1 Mo"}, "top": {"eV_against_the_top_on_the_structures_mesh": 0.0, "parting_Si2–I4_Å": 3.62, "bonded": "Si to 1 Mo; I to 1 Mo"}, "after": {"eV_against_the_top_on_the_structures_mesh": 0.0, "parting_Si2–I4_Å": 3.79, "bonded": "Si to 1 Mo; I to 1 Mo"}}, "at_the_top": {"bonds_to_the_slab_Å": {"Si2–Mo(s)": [2.39], "I4–Mo(s)": [2.8]}, "own_bonds_Å": {"Cl1–Si2": 2.08, "Si2–Cl3": 2.08}, "bader_charge_e": -0.5, "bader_charges_e": {"Cl1": -0.74, "Si2": 1.37, "Cl3": -0.73, "I4": -0.41}, "work_function_eV": {"clean": 4.45, "with_it": 5.06}, "d_band_centre_of_the_bonded_atoms_when_clean_eV": -0.11, "largest_move_of_a_slab_atom_Å": 0.08, "wavenumbers_cm-1": "3i 23 26 38 57 116 126 128 157 236 501 514", "structure_Å": "Cl1 0.00 0.00 3.52; Si2 -1.64 0.31 2.28; Cl3 -3.21 0.64 3.61; I4 -2.33 -3.22 2.71; Mo(s) -1.62 0.67 -0.08; Mo(s) -2.46 -3.72 -0.04"}}, "notes": ["In RPBE the top lies below the reactants or the products, so the barrier is only the rise to the higher of those."], "run_times": ["a search for a fragment's poses with the learned potential PET-MAD (88 atoms): 556 s on 16 vCPUs (Intel Xeon).", "a search for a step's saddles with the learned potential PET-MAD (88 atoms): 736 s on 16 vCPUs (Intel Xeon).", "rev-vdW-DF2 search for a saddle and its ends in our DFT code, with the learned potential PET-MAD choosing the steps, 2 runs (88 atoms): 758 to 962 s each on 16 vCPUs (AMD EPYC, Intel Xeon).", "rev-vdW-DF2 relaxation of a slab in our DFT code (84 atoms): 23 s on 16 vCPUs (AMD EPYC).", "rev-vdW-DF2 single point on a slab in our DFT code, with a search for lower electronic states, 3 runs (84 to 88 atoms): 23 to 517 s each on 16 vCPUs (AMD EPYC).", "r²SCAN+rVV10 single point on a slab in our DFT code, with a search for lower electronic states, 2 runs (84 to 88 atoms): 89 to 118 s each on 16 vCPUs (AMD EPYC).", "optB88-vdW single point on a slab in our DFT code, with a search for lower electronic states, 2 runs (84 to 88 atoms): 34 to 59 s each on 16 vCPUs (AMD EPYC, Intel Xeon).", "RPBE single point on a slab in our DFT code, with a search for lower electronic states, 2 runs (84 to 88 atoms): 37 to 46 s each on 16 vCPUs (AMD EPYC).", "searches for saddles and their ends with a learned potential, and not DFT (88 atoms): 30 s on one shared H100.", "rev-vdW-DF2 force constants of an adsorbate by finite differences in our DFT code (88 atoms): 544 s on 16 vCPUs (Intel Xeon)."]}